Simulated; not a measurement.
{"title": "On NiCl₂(10-14), one Ni atom takes 2 CO", "sort": "ligand addition", "process": "A model of a step in thermal atomic layer etching. Materials and reagents are varied systematically, so this pair needn't be a known or workable etch.", "surface": "NiCl₂(10-14). The reacting atom is one of the top Ni atoms, chosen for its low coordination. It starts with 5 Cl as neighbours, of which no Cl is terminal.", "notation": "Each energy is that of its equation's right side less the left, so it's negative where energy is released. What isn't in square brackets is a gas.", "series": [{"series": "On chlorides, heavier halides and chlorinated surfaces, a metal atom takes 2 CO", "what_changes": "the surface", "here": "NiCl₂(10-14)"}, {"series": "On the (10-14) face of a dichloride of the CdCl₂ type, a metal atom takes 2 CO", "what_changes": "the compound", "here": "NiCl₂"}, {"series": "On NiCl₂(10-14), one Ni atom takes 2 of a neutral base", "what_changes": "the ligand", "here": "CO"}, {"series": "On NiCl₂(10-14), one Ni atom takes one CO after another", "what_changes": "their number", "here": 2}], "method": {"slab": "The slab was cut from the crystal, at r²SCAN+rVV10's lattice, as a stoichiometric and nonpolar one whose ending the learned potential PET-MAD chose. Both its sides were relaxed in r²SCAN+rVV10 before its lowest atoms were held. Its ions start in high spin, all parallel. The searches for lower electronic states keep that order, and no Hubbard U is used. For this record DFT relaxed all but the 18 held atoms of the slab's 72 (Ni₂₄Cl₄₈), in a periodic cell of 12.48 by 12.48 Å at 112° (1.44 nm²) that is 27.5 Å high.", "dft": "Plane-wave PAW DFT in our DFT code, with a cutoff of 570 eV (around which the plane waves fade out), the Γ point alone, Gaussian smearing of 0.02 eV and a dipole correction. Each gas is one molecule in a box, at the same cutoff. Structures were converged on r²SCAN+rVV10's own forces, to 0.03 eV/Å unless a doubt says otherwise, by our optimiser, in which a learned potential only chooses the next point. Each energy is then a single point with a search for lower electronic states, magnetic ones included. The values in HSE06-D3(BJ), rev-vdW-DF2, RPBE and ωB97M-V are such single points on r²SCAN+rVV10's structures, and not those methods' own minima or saddles. RPBE has no dispersion term, so can put a state that dispersion binds, as it does a large adsorbed molecule, far too high.", "search": "Each changed surface was searched with the potential PET-MAD-S 1.6, learned from r²SCAN without spin, with D3(BJ) added, in 288 to 576 relaxations from random starts, short hot dynamics, ligands placed anew and hops of anions. That potential was shown Mg in place of Ni, and Zn for the reacting atom, and in a second search Ni itself there, for low spin. The lowest forms were then annealed and ranked again by a second learned potential, for further starts. Only forms in which every ligand is whole and bonded to the reacting atom, and no other metal atom has moved by over 1.6 Å, were counted. Those counts include a deeper search, from new starts and with more moves of anions, for the surface with 2 CO on its Ni atom and the surface without its Ni atom and 2 Cl. The vacancy was also searched without the limit on moves, which gained 0.1 eV at most. Molecules' shapes and spins were searched with the learned potential OrbMol-v2. DFT relaxed the lowest one or few of each, and its own lowest is given. A lower form may exist.", "crystal": "The bulk crystal is NiCl₂ in the space group R-3m, relaxed in r²SCAN+rVV10, with a 7×7×7 mesh of k-points. It starts as a ferromagnet, and its largest moment in μB ends at 1.7 in HSE06-D3(BJ), 1.5 in RPBE, 1.4 in rev-vdW-DF2, 1.6 in r²SCAN+rVV10 and 1.7 in ωB97M-V."}, "known_errors": ["This sort of step hasn't been checked against measurements on surfaces.", "A search with twice the effort and another seed led DFT to a form of one of the changed surfaces over 0.1 eV lower in 11 of 46 repeated cases (by up to 1.33 eV). Those repeats were made without any deeper search. On halides, slabs with 1.5 to 2.1 times the atoms changed 12 cases' energies by 0.076 eV on average (2.1% of their mean size), and by at most 0.22. VASP, on the same structures and where it found the same total moments, changed 26 cases' energies by 0.035 eV on average (1.3% of their mean size), and by at most 0.18. A finer k-mesh changed 24 cases' energies by 0.007 eV on average (0.2% of their mean size), and by at most 0.08.", "With two or more ligands on the atom, one search alone can miss a far lower form. ", "Molecules and crystals passed our check of the changes between like cases, against measured or tabulated enthalpies, which include the vibrations that these energies lack. r²SCAN+rVV10's mean errors, with their shares of the enthalpies' mean size, were 0.17 eV (5%) for 19 sublimations of halides, 0.10 eV (9%) for 13 gaseous dimers and adducts, 0.31 eV (33%) for 9 gas reactions that each exchange two to four F for Cl (half of it from InF₃ alone) and 0.33 eV (35%) for 4 reactions that form gaseous acetylacetonates. In the first two groups its values mostly lie above the enthalpies. On r²SCAN+rVV10's structures the four shares were 4, 8, 50 and 52% in HSE06-D3(BJ); 11, 10, 39 and 46% in rev-vdW-DF2; 43, 42, 41 and 53% in RPBE; 4, 5, 35 and 24% in ωB97M-V.", "Energies are electronic ones, extrapolated to no smearing, with no zero-point, thermal or entropy terms and no spin–orbit coupling. They hold for this slab and coverage, and the slab's size wasn't varied for this case.", "These are differences between minima. No barrier was calculated, nor any decomposition of the ligands, and each gas is the one written molecule, though some would condense or form larger ones."], "values": [{"quantity": "energy to take up the last ligand", "definition": "[the surface with 1 CO on its Ni atom] + CO → [the surface with 2 CO on its Ni atom]", "eV": {"r²SCAN+rVV10": 0.12, "HSE06-D3(BJ)": 0.32, "rev-vdW-DF2": 0.09, "RPBE": 0.51, "ωB97M-V": 0.4}, "agreement": "The 4 methods with dispersion agree on the sign, and span 0.31 eV, at least twice the size of r²SCAN+rVV10's value. RPBE, without dispersion, has the same sign as r²SCAN+rVV10."}, {"quantity": "energy for the atom to leave with its ligands", "definition": "[the surface with 2 CO on its Ni atom] → [the surface without its Ni atom and 2 Cl] + NiCl₂(CO)₂", "eV": {"r²SCAN+rVV10": 2.03, "HSE06-D3(BJ)": 2.08, "rev-vdW-DF2": 1.14, "RPBE": -0.4, "ωB97M-V": 2.4}, "agreement": "The 4 methods with dispersion agree on the sign, and span 1.26 eV, or 62% of r²SCAN+rVV10's value. RPBE, without dispersion, has the opposite sign to r²SCAN+rVV10."}, {"quantity": "energy for the atom to leave as its plain halide", "definition": "[the starting surface] → [the surface without its Ni atom and 2 Cl] + NiCl₂", "eV": {"r²SCAN+rVV10": 3.42, "HSE06-D3(BJ)": 3.31, "rev-vdW-DF2": 2.75, "RPBE": 1.39, "ωB97M-V": 3.47}, "agreement": "The 4 methods with dispersion agree on the sign, and span 0.72 eV, or 21% of r²SCAN+rVV10's value. RPBE, without dispersion, has the same sign as r²SCAN+rVV10."}, {"quantity": "energy of the whole removal from this site", "definition": "[the starting surface] + 2 CO → [the surface without its Ni atom and 2 Cl] + NiCl₂(CO)₂", "eV": {"r²SCAN+rVV10": 1.39, "HSE06-D3(BJ)": 1.86, "rev-vdW-DF2": 0.45, "RPBE": -0.27, "ωB97M-V": 2.35}, "agreement": "The 4 methods with dispersion agree on the sign, and span 1.90 eV, or 137% of r²SCAN+rVV10's value. RPBE, without dispersion, has the opposite sign to r²SCAN+rVV10."}, {"quantity": "energy of the whole removal from the bulk crystal", "definition": "[one Ni atom's share of the bulk crystal] + 2 CO → NiCl₂(CO)₂", "eV": {"r²SCAN+rVV10": 0.58, "HSE06-D3(BJ)": 1.12, "rev-vdW-DF2": -0.27, "RPBE": -0.77, "ωB97M-V": 1.51}, "agreement": "The 4 methods with dispersion disagree on the sign, and span 1.78 eV, at least twice the size of r²SCAN+rVV10's value. RPBE, without dispersion, has the opposite sign to r²SCAN+rVV10."}], "notes": ["With 2 CO, a form with a ligand on a neighbouring atom may lie lower.", "With 2 CO, 1 of the surface's own Cl has gone to a new site, and that state's energy includes this, on which the methods can differ much."], "states": {"about": "All of these are r²SCAN+rVV10's, unless a key names another method. An atom's number is its place in the cell, and a bonded neighbour is any atom within about 1.3 times the sum of the covalent radii. Atoms' moments are Hirshfeld's. A slab's gap and edges are those of the whole thin slab at its k-points, surface states and underside included, so they aren't the material's own. Where a molecule has no bound empty level, its LUMO is a state of its box. The dipole is the whole cell's, and is positive where its positive end is on top. Numbers differ from state to state. Positions are those of the reacting atom, its ligands and their bonded neighbours, or of the atoms around a vacancy, with the vacuum along +z.", "each": [{"state": "the starting surface", "formula": "Ni₂₄Cl₄₈", "bonded_neighbours_Å": {"Ni23": "Cl61 2.30, Cl66 2.30, Cl48 2.32, Cl58 2.41, Cl57 2.41"}, "bonds_that_tie_it_to_the_surface_Å": {"Ni23": [2.3, 2.3, 2.32, 2.41, 2.41]}, "bader_charges_e": {"Ni23": 1.11}, "moments_muB": {"cell": 48.0, "Ni23": 1.62, "sizes on the other Ni": "1.59 to 1.62"}, "gap_eV": {"r²SCAN+rVV10": 1.77, "HSE06-D3(BJ)": 3.66}, "band_edges_from_the_vacuum_eV": {"r²SCAN+rVV10": {"highest_filled": -6.74, "lowest_empty": -4.97}, "HSE06-D3(BJ)": {"highest_filled": -7.54, "lowest_empty": -3.88}}, "dipole_e_Å": 0.0, "positions_Å": "Ni23 9.66 1.98 13.49; Cl48 9.74 2.10 11.17; Cl57 9.17 4.34 13.56; Cl58 12.03 2.41 13.56; Cl61 10.26 -0.20 13.86; Cl66 7.41 1.73 13.87"}, {"state": "the surface with 1 CO on its Ni atom", "formula": "Ni₂₄COCl₄₈", "other_starts_relaxed_by_dft_lie_higher_by_eV": [0.0, 0.0, 0.0, 0.0, 0.0, 1.01], "bonded_neighbours_Å": {"Ni23": "C73 1.94, Cl66 2.36, Cl61 2.37, Cl48 2.43, Cl57 2.45, Cl58 2.45"}, "bonds_that_tie_it_to_the_surface_Å": {"Ni23": [2.36, 2.37, 2.43, 2.45, 2.45]}, "ligands'_bonds_to_metal_atoms_Å": ["CO: C73–Ni23 1.94"], "rise_from_its_starting_place_Å": 0.23, "bader_charges_e": {"Ni23": 1.12, "C73": 1.17, "sum over the ligands": 0.02}, "moments_muB": {"cell": 48.0, "Ni23": 1.54, "sizes on the other Ni": "1.59 to 1.62"}, "gap_eV": {"r²SCAN+rVV10": 1.75, "HSE06-D3(BJ)": 3.63}, "dipole_e_Å": 0.2}, {"state": "the surface with 2 CO on its Ni atom", "formula": "Ni₂₄C₂O₂Cl₄₈", "other_starts_relaxed_by_dft_lie_higher_by_eV": [0.38, 0.38, 0.56, 0.56, 0.81], "bonded_neighbours_Å": {"Ni23": "C75 1.96, C73 1.97, Cl61 2.38, Cl58 2.42, Cl57 2.43, Cl48 2.46"}, "bonds_that_tie_it_to_the_surface_Å": {"Ni23": [2.38, 2.42, 2.43, 2.46]}, "ligands'_bonds_to_metal_atoms_Å": ["CO: C73–Ni23 1.97", "CO: C75–Ni23 1.96"], "rise_from_its_starting_place_Å": 0.29, "bader_charges_e": {"Ni23": 1.11, "C73": 1.18, "C75": 1.14, "sum over the ligands": 0.02}, "moments_muB": {"cell": 48.0, "Ni23": 1.5, "sizes on the other Ni": "1.59 to 1.62"}, "gap_eV": {"r²SCAN+rVV10": 1.68, "HSE06-D3(BJ)": 3.54}, "band_edges_from_the_vacuum_eV": {"r²SCAN+rVV10": {"highest_filled": -6.86, "lowest_empty": -5.18}, "HSE06-D3(BJ)": {"highest_filled": -7.65, "lowest_empty": -4.11}}, "dipole_e_Å": -0.13, "positions_Å": "Ni23 9.79 2.09 13.77; Cl48 9.78 2.11 11.31; Cl57 9.27 4.45 13.56; Cl58 12.18 2.45 13.58; Cl61 10.38 -0.21 13.91; C73 9.96 2.28 15.73; O74 10.25 2.31 16.81; C75 7.91 1.52 13.72; O76 6.91 1.03 13.57"}, {"state": "CO", "formula": "CO", "bader_charges_e": {"C1": 1.21}}, {"state": "the surface without its Ni atom and 2 Cl", "formula": "Ni₂₃Cl₄₆", "other_starts_relaxed_by_dft_lie_higher_by_eV": [0.0, 1.11], "bonded_neighbours_Å": {"Cl47": "Ni19 2.32, Ni16 2.32", "Cl57": "Ni23 2.20, Ni19 2.41", "Cl56": "Ni22 2.20, Ni16 2.41", "Ni23": "Cl57 2.20, Cl59 2.24, Cl60 2.29, Cl58 2.30", "Ni22": "Cl56 2.20, Cl63 2.24, Cl54 2.29, Cl45 2.29", "Cl59": "Ni23 2.24, Ni17 2.34", "Ni21": "Cl52 2.36, Cl53 2.37, Cl55 2.38, Cl58 2.40, Cl33 2.40, Cl60 2.44", "Ni17": "Cl61 2.29, Cl33 2.32, Cl59 2.34, Cl48 2.39, Cl60 2.41"}, "moments_muB": {"cell": 46.0, "sizes on the other Ni": "1.59 to 1.64"}, "gap_eV": {"r²SCAN+rVV10": 1.41, "HSE06-D3(BJ)": 3.27}, "dipole_e_Å": 0.2, "positions_Å": "Ni17 15.47 -1.84 13.50; Ni21 15.00 0.59 11.11; Ni22 6.77 4.25 13.47; Ni23 12.85 0.17 13.47; Cl47 9.73 2.09 11.12; Cl56 8.97 4.28 13.61; Cl57 12.05 2.21 13.61; Cl59 13.18 -2.00 13.97"}, {"state": "NiCl₂(CO)₂", "formula": "NiC₂O₂Cl₂", "other_starts_relaxed_by_dft_lie_higher_by_eV": [0.36], "bonded_neighbours_Å": {"Ni1": "C4 1.79, C6 1.79, Cl3 2.14, Cl2 2.14"}, "bader_charges_e": {"Ni1": 0.85, "Cl2": -0.47, "Cl3": -0.47, "C4": 1.17, "C6": 1.17}, "homo_lumo_gap_eV": {"r²SCAN+rVV10": 2.29, "HSE06-D3(BJ)": 4.23}, "positions_Å": "Ni1 7.99 8.50 9.00; Cl2 8.21 10.52 8.33; Cl3 7.78 6.49 9.67; C4 7.63 9.09 10.65; O5 7.40 9.46 11.69; C6 8.36 7.91 7.35; O7 8.58 7.54 6.31"}, {"state": "NiCl₂", "formula": "NiCl₂", "bonded_neighbours_Å": {"Ni1": "Cl3 2.04, Cl2 2.04"}, "bader_charges_e": {"Ni1": 0.99, "Cl3": -0.49}, "moments_muB": {"molecule": 2.0, "Ni1": 1.55, "Cl2": 0.22, "Cl3": 0.22}}]}, "run_times": ["r²SCAN+rVV10 relaxation in our DFT code, with the learned potential PET-MAD choosing the steps, 21 runs (69 to 76 atoms): 149 to 835 s each on 16 vCPUs (AMD EPYC).", "r²SCAN+rVV10 single point in our DFT code, with a search for lower electronic states, 21 runs (69 to 76 atoms): 85 to 211 s each on 16 vCPUs (AMD EPYC).", "search for low forms with the learned potential PET-MAD and D3(BJ), 7 runs (69 to 76 atoms): 360 to 1,331 s each on 16 vCPUs (AMD EPYC, Intel Xeon).", "search for low forms with the learned potential PET-MAD and D3(BJ), 3 runs (69 to 72 atoms): 618 to 865 s each on 32 vCPUs (AMD EPYC, Intel Xeon).", "rev-vdW-DF2 single point in our DFT code, with a search for lower electronic states, 5 runs (69 to 76 atoms): 69 to 119 s each on 16 vCPUs (AMD EPYC).", "RPBE single point in our DFT code, with a search for lower electronic states, 5 runs (69 to 76 atoms): 42 to 64 s each on 16 vCPUs (AMD EPYC).", "HSE06-D3(BJ) single point in our DFT code, with a search for lower electronic states, 5 runs (69 to 76 atoms): 21 to 25 s each on one H200.", "ωB97M-V single point in our DFT code, with a search for lower electronic states, 5 runs (69 to 76 atoms): 49 to 63 s each on one H200.", "anneals by molecular dynamics, and relaxations with a learned potential, and not DFT, 4 runs (69 to 76 atoms): 72 to 121 s each on one shared H100.", "search for a molecule's low forms with the learned potential OrbMol-v2, 3 runs (3 to 7 atoms): 7 to 62 s each on 8 vCPUs (AMD EPYC).", "r²SCAN+rVV10 relaxation of a molecule in our DFT code, with the learned potential OrbMol-v2 choosing the steps, 4 runs (2 to 7 atoms): 11 to 130 s each on 16 vCPUs (AMD EPYC).", "r²SCAN+rVV10 single point of a molecule in our DFT code, with a search for lower electronic states, 3 runs (2 to 7 atoms): 36 to 88 s each on 8 vCPUs (AMD EPYC).", "rev-vdW-DF2 single point of a molecule in our DFT code, with a search for lower electronic states, 3 runs (2 to 7 atoms): 18 to 54 s each on 8 vCPUs (AMD EPYC).", "RPBE single point of a molecule in our DFT code, with a search for lower electronic states, 3 runs (2 to 7 atoms): 11 to 25 s each on 8 vCPUs (AMD EPYC).", "HSE06-D3(BJ) single point of a molecule in our DFT code, with a search for lower electronic states (2 atoms): 18 s on 8 vCPUs (AMD EPYC).", "ωB97M-V single point of a molecule in our DFT code, with a search for lower electronic states (2 atoms): 92 s on 8 vCPUs (AMD EPYC).", "r²SCAN+rVV10 single point of a molecule in our DFT code, with a search for lower electronic states (7 atoms): 67 s on 16 vCPUs (AMD EPYC).", "HSE06-D3(BJ) single point of a molecule in our DFT code, with a search for lower electronic states, 2 runs (3 to 7 atoms): 13 to 14 s each on one H200.", "ωB97M-V single point of a molecule in our DFT code, with a search for lower electronic states, 2 runs (3 to 7 atoms): 18 to 22 s each on one H200.", "r²SCAN+rVV10 single point of the bulk crystal in our DFT code, with a search for lower electronic states (3 atoms): 4 s on 16 vCPUs (AMD EPYC).", "rev-vdW-DF2 single point of the bulk crystal in our DFT code, with a search for lower electronic states (3 atoms): 5 s on 16 vCPUs (AMD EPYC).", "RPBE single point of the bulk crystal in our DFT code, with a search for lower electronic states (3 atoms): 4 s on 16 vCPUs (AMD EPYC).", "HSE06-D3(BJ) single point of the bulk crystal in our DFT code, with a search for lower electronic states (3 atoms): 46 s on 16 vCPUs (AMD EPYC).", "ωB97M-V single point of the bulk crystal in our DFT code, with a search for lower electronic states (3 atoms): 14 s on one H200."]}